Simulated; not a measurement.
{"formula": "Lu2O3", "space_group": "Ia-3", "property": "orbital make-up of the electronic states", "method": {"name": "r²SCAN, with Löwdin's projections of the states", "program": "our DFT code", "known_error": "In our tests on 61 crystals, our DFT code and VASP agreed within 0.05 eV on a centre and 1 point on a share nine times in ten, but another choice of orbitals often changes a share by 10 to 60% of itself, and typically moves a centre by 0.1 eV, or by 0.3 for an early metal's d and 0.7 for a metal's p."}, "notes": ["Our DFT code projects the states on free atoms' orbitals, made orthogonal by Löwdin's method, and our own script averages over energy, so counts and shares are approximate.", "A shell's centre is the mean energy of the middle 80% of its filled states, over all its element's atoms, and its marks are the means around their 10% and 90% points. Its count includes its share of the bonds, so a formally empty shell has one too.", "What a shell has below the lowest energy that is counted, as in the 2s bands of N, O and F, is left out, so its count can be short.", "Energies are from the valence-band top, and states are counted down to −12 eV. A shell may have gaps between its marks, so its centre is a mean and needn't be a level. Weight in a distant band can pull a mark far out, and the centre too.", "The shares of the highest filled and the lowest empty state are means over any states that are degenerate with them. Those within 0.3 eV can differ, since a flatter band nearby can outweigh that state.", "The d shell of Lu is wide enough to take in part of the neighbours' states, so its weight in the filled states can be too high.", "r²SCAN puts Lu's filled 4f levels too high, so their centre is too shallow, and their share of the highest filled states can be too high.", "These states are calculated without spin–orbit coupling, which would split Lu 4f.", "The remaining notes are on the crystal's structure and ground state.", "The gap in r²SCAN is typically 20 to 30% too narrow, by our tests."], "caution": "Some of these results are doubtful; see the notes after them.", "values": {"filled_shells": {"Lu 5d": {"electrons_per_atom": 1.2, "centre_eV": -2.62, "lower_mark_eV": -3.7, "upper_mark_eV": -1.1}, "Lu 4f": {"electrons_per_atom": 14.0, "centre_eV": -1.64, "lower_mark_eV": -2.2, "upper_mark_eV": -1.1}, "O 2p": {"electrons_per_atom": 4.9, "centre_eV": -2.09, "lower_mark_eV": -3.5, "upper_mark_eV": -0.5}}, "shares_within_0.3_eV_of_the_valence_band_top_percent": {"O 2p": 70, "Lu 4f": 26, "Lu 5d": 2, "the rest": 2}, "shares_within_0.3_eV_of_the_conduction_band_bottom_percent": {"Lu 5d": 18, "O 2p": 7, "the rest": 74}, "shares_of_the_highest_filled_state_percent": {"O 2p": 73, "Lu 4f": 25, "Lu 5d": 1, "the rest": 2}, "shares_of_the_lowest_empty_state_percent": {"Lu 5d": 16, "O 2p": 4, "Lu 4f": 1, "the rest": 79}}, "structure": {"cell": {"a": 10.358}, "sites": [["Lu", "8a", 0, 0, 0], ["Lu", "24d", 0.2831, 0, 0.25], ["O", "48e", 0.0975, 0.1417, 0.6298]], "relaxed_in": "r²SCAN", "starting_structure": "a calculated one from the Materials Project"}, "ground_state": {"method": "r²SCAN", "program": "our DFT code", "energy_above_hull_meV_per_atom": 0, "magnetic_order": "none"}, "notes_on_the_results": {"notes": ["The rest of the states lies in shells that aren't named, such as most elements' outer s, or in no orbital, as between the atoms. At the conduction-band bottom it is so large that the named shells are a poor description. Most metals' empty p shells aren't projected on, so their neighbours' counts and shares take in part of that weight.", "The remaining notes are on the crystal's structure and ground state.", "Learned potentials relaxed some other structures of this formula and put them higher, and DFT didn't calculate them, so one may still be lower."]}, "run_times": {"this_property": ["Our DFT code, r²SCAN single point with density of states (40 atoms, 4×4×4 k-mesh, 8×8×8 k-mesh for the density of states): 57 s on 16 vCPUs (AMD EPYC)."]}}